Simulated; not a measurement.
{"formula": "Ti9NbAl2", "space_group": "P4/mmm", "property": "electric field gradients and quadrupole couplings", "method": {"name": "r²SCAN", "program": "dft", "known_error": "In our tests on 74 crystals, none a known magnet or with a U, 83 quadrupole couplings lay typically 10% from the measured ones, but small ones can be far off, and in four salts with nearly degenerate d orbitals Fe's Mössbauer splittings were mostly 1.6 to 3 times too large."}, "notes": ["The gradients are for atoms at rest. Vzz is the tensor's principal value of largest size. A coupling is the size of eQVzz/h, for the isotope's tabulated quadrupole moment Q (Stone, IAEA, INDC(NDS)-0833, 2021). A site's number counts its element's sites in the structure's order.", "The gradients are those of the magnetic state, whose order, uneven filling of the orbitals or slight distortion can give a site a gradient or an asymmetry that the structure's symmetry forbids. Where it makes a site's atoms differ, the largest is given. An NQR line leaves out the hyperfine field of that order, which would split it."], "caution": "Some of these results are doubtful; see the notes after them.", "structure": {"cell": {"a": 4.054, "c": 12.332}, "sites": [["Ti", "1a", 0, 0, 0], ["Ti", "2e", 0, 0.5, 0.5], ["Ti", "2g", 0, 0, 0.3379], ["Ti", "4i", 0, 0.5, 0.172], ["Nb", "1c", 0.5, 0.5, 0], ["Al", "2h", 0.5, 0.5, 0.3351]], "relaxed_in": "r²SCAN", "starting_structure": "a calculated one from the Alexandria database"}, "values": {"sites": {"Ti1": {"Vzz_1e21_V_per_m2": -0.15, "asymmetry": 0.0, "isotope": "49Ti", "quadrupole_coupling_size_MHz": 0.918, "highest_NQR_line_MHz": 0.197}, "Ti2": {"Vzz_1e21_V_per_m2": -2.46, "asymmetry": 0.2, "isotope": "49Ti", "quadrupole_coupling_size_MHz": 14.7, "highest_NQR_line_MHz": 3.14}, "Ti3": {"Vzz_1e21_V_per_m2": -2.13, "asymmetry": 0.0, "isotope": "49Ti", "quadrupole_coupling_size_MHz": 12.7, "highest_NQR_line_MHz": 2.73}, "Ti4": {"Vzz_1e21_V_per_m2": -0.87, "asymmetry": 0.34, "isotope": "49Ti", "quadrupole_coupling_size_MHz": 5.21, "highest_NQR_line_MHz": 1.1}, "Nb": {"Vzz_1e21_V_per_m2": -4.87, "asymmetry": 0.0, "isotope": "93Nb", "quadrupole_coupling_size_MHz": 37.7, "highest_NQR_line_MHz": 6.28}, "Al": {"Vzz_1e21_V_per_m2": 0.33, "asymmetry": 0.0, "Vzz_axis": "along c", "isotope": "27Al", "quadrupole_coupling_size_MHz": 1.17, "highest_NQR_line_MHz": 0.351}}}, "ground_state": {"method": "r²SCAN", "program": "dft", "energy_above_hull_meV_per_atom": 63, "magnetic_order": "antiferromagnetic"}, "notes_on_the_results": {"notes": ["By Löwdin's projections, Al's p orbital along the axis of Vzz holds 0.93 electrons, and the two across it 0.95 each on average. These counts move charge from anions to cations, so they compare only between sites with like neighbours, and to about 0.03 electron. In our tests an imbalance of under 0.2 electron followed the gradient poorly.", "At Ti1, Ti2, Ti3, Ti4 and Nb, a coarser mesh of k-points may change the gradient by up to a quarter, or by 0.04 × 10²¹ V/m² where it is small.", "The remaining notes are on the crystal's structure and ground state.", "DFT often gives a metal weak moments that the real one lacks, so this one's may not be real."]}, "run_times": {"this_property": ["r²SCAN single point with electric field gradients, 2 runs (12 atoms, spin-polarised): 49 s (432 k-points) and 90 s (968 k-points) on 16 vCPUs (AMD EPYC).", "r²SCAN single point (12 atoms, 432 k-points, spin-polarised): 60 s on 16 vCPUs (AMD EPYC).", "Together these used 53 vCPU-minutes."]}}